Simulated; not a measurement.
{"formula": "Ti5TaC6", "space_group": "C2/m", "property": "phonon spectrum", "method": {"name": "harmonic phonons by finite displacements in r²SCAN", "program": "The DFT code for the forces and phonopy 4.13 for the interpolation, with our own scripts for the force constants and sums", "known_error": "In our tests on crystals that r²SCAN makes metals without moments, the entropy at 298 K was typically 2% from the measured one and at worst 13% too low (13 crystals), the highest optical frequency at Γ, without any longitudinal shift, typically 4% and at worst 14% (14), and the zone's boundary wasn't tested."}, "notes": ["The force constants are from frozen waves at 6 distinct wavevectors, on a superlattice that is at least 10 Å across.", "The electrons are smeared by 0.15 eV, which weakens any anomaly that comes from the Fermi surface.", "The sums over the modes are given whether or not the crystal survives to each temperature, and leave out anharmonicity, thermal expansion and the electrons' part.", "The k-points can move a metal's low modes far: in our tests a denser mesh raised one by half in one metal, and made a large imaginary one real in another.", "An instability that the Fermi surface causes between the calculated wavevectors could be missed, as could a weak one to a uniform strain.", "The Debye temperature is that of a Debye spectrum with the same mean frequency, and can lie far from the usual one, which rests on the sound waves.", "The dispersion's lines are in the reciprocal axes of the conventional cell, and run from Γ up to the wave that doubles the primitive cell. A point with * is interpolated, which is least sure for the lowest branches, and can make a real mode imaginary.", "Wavevectors q are in the reciprocal axes of the conventional cell. After ≡ comes the shortest equivalent one.", "The values leave out spin–orbit coupling."], "values": {"has_imaginary_modes": false, "highest_frequency_cm-1": 765, "optical_frequencies_at_gamma_cm-1": [188, 196, 200, 262, 270, 276, 289, 301, 307, 326, 355, 355, 380, 381, 433, 530, 532, 534, 569, 572, 575, 575, 586, 591, 603, 611, 614, 635, 662, 677, 691, 691, 765], "frequencies_at_zone_boundary_cm-1": {"q = (0, 0, 1/2)": [120, 120, 164, 178, 179, 253, 261, 269, 278, 283, 300, 301, 316, 322, 355, 355, 380, 380, 530, 531, 538, 540, 575, 579, 580, 590, 595, 596, 612, 620, 623, 644, 662, 676, 690, 718], "q = (1, 0, 0) ≡ (0, 1, 0)": [121, 135, 165, 176, 211, 229, 250, 260, 289, 292, 300, 305, 308, 315, 330, 358, 380, 433, 528, 540, 542, 542, 550, 558, 572, 574, 589, 600, 609, 620, 627, 632, 660, 669, 691, 760], "q = (1/2, 1/2, 0)": [129, 140, 167, 192, 215, 247, 254, 270, 281, 288, 294, 302, 308, 320, 354, 356, 375, 378, 527, 534, 543, 544, 555, 560, 577, 584, 597, 600, 615, 634, 645, 652, 667, 668, 687, 715], "q = (1/2, 1/2, 1/2)": [137, 146, 161, 220, 228, 235, 238, 258, 261, 286, 288, 295, 316, 334, 336, 352, 366, 434, 525, 527, 538, 544, 547, 550, 566, 575, 583, 590, 591, 623, 635, 654, 668, 682, 696, 760], "q = (1, 0, 1/2) ≡ (0, 1, 1/2)": [142, 156, 157, 230, 238, 239, 250, 265, 266, 269, 270, 294, 331, 336, 350, 353, 356, 375, 530, 530, 536, 548, 551, 551, 570, 573, 579, 590, 609, 620, 656, 661, 665, 670, 697, 715]}, "dispersion_cm-1": {"(ζ, 0, 0)": {"ζ = 0": [0, 0, 0, 188, 196, 200, 262, 270, 276, 289, 301, 307, 326, 355, 355, 380, 381, 433, 530, 532, 534, 569, 572, 575, 575, 586, 591, 603, 611, 614, 635, 662, 677, 691, 691, 765], "ζ = 1/2*": [131, 138, 161, 204, 215, 242, 257, 261, 280, 285, 298, 304, 308, 336, 342, 359, 369, 377, 526, 534, 539, 554, 562, 567, 572, 584, 591, 597, 607, 625, 639, 658, 664, 675, 691, 718], "ζ = 1": [121, 135, 165, 176, 211, 229, 250, 260, 289, 292, 300, 305, 308, 315, 330, 358, 380, 433, 528, 540, 542, 542, 550, 558, 572, 574, 589, 600, 609, 620, 627, 632, 660, 669, 691, 760]}, "(0, ζ, 0)": {"ζ = 0": [0, 0, 0, 188, 196, 200, 262, 270, 276, 289, 301, 307, 326, 355, 355, 380, 381, 433, 530, 532, 534, 569, 572, 575, 575, 586, 591, 603, 611, 614, 635, 662, 677, 691, 691, 765], "ζ = 1/2*": [92, 92, 138, 183, 202, 216, 243, 269, 270, 282, 305, 309, 323, 328, 342, 370, 410, 417, 529, 533, 554, 560, 561, 573, 574, 576, 580, 602, 606, 615, 619, 636, 659, 696, 710, 755], "ζ = 1": [121, 135, 165, 176, 211, 229, 250, 260, 289, 292, 300, 305, 308, 315, 330, 358, 380, 433, 528, 540, 542, 542, 550, 558, 572, 574, 589, 600, 609, 620, 627, 632, 660, 669, 691, 760]}, "(0, 0, ζ)": {"ζ = 0": [0, 0, 0, 188, 196, 200, 262, 270, 276, 289, 301, 307, 326, 355, 355, 380, 381, 433, 530, 532, 534, 569, 572, 575, 575, 586, 591, 603, 611, 614, 635, 662, 677, 691, 691, 765], "ζ = 1/4*": [80, 81, 124, 189, 190, 208, 262, 266, 278, 290, 291, 314, 315, 353, 360, 379, 381, 392, 527, 528, 550, 559, 562, 576, 578, 581, 593, 594, 613, 620, 623, 662, 682, 684, 684, 740], "ζ = 1/2": [120, 120, 164, 178, 179, 253, 261, 269, 278, 283, 300, 301, 316, 322, 355, 355, 380, 380, 530, 531, 538, 540, 575, 579, 580, 590, 595, 596, 612, 620, 623, 644, 662, 676, 690, 718]}}, "density_of_states": {"bin_width_cm-1": 40, "percent_of_modes": [0, 0, 1, 6, 2, 5, 10, 10, 7, 6, 2, 0, 1, 12, 14, 9, 7, 5, 3, 0]}, "mean_frequency_cm-1": 437, "mean_frequency_by_element_cm-1": {"Ti": 299, "Ta": 165, "C": 598}, "debye_temperature_of_the_mean_frequency_K": 839, "widest_gap_cm-1": 68, "branch_groups": [{"branches": 3, "range_cm-1": [0, 167], "kinetic_energy_percent": {"Ta": 79, "Ti": 18}}, {"branches": 15, "range_cm-1": [176, 434], "kinetic_energy_percent": {"Ti": 94}}, {"branches": 18, "range_cm-1": [502, 765], "kinetic_energy_percent": {"C": 98}}], "zero_point_energy_meV_per_atom": 81.3, "vibrational_free_energy_meV_per_atom": {"50 K": 81, "100 K": 81, "200 K": 76, "298 K": 65, "600 K": -2, "1000 K": -143}, "vibrational_entropy_J_per_K_mol_atoms": {"50 K": 0.3, "100 K": 2.1, "200 K": 7.7, "298 K": 13.7, "600 K": 27.8, "1000 K": 39.7}, "isochoric_heat_capacity_J_per_K_mol_atoms": {"50 K": 1.0, "100 K": 4.7, "200 K": 12.3, "298 K": 17.2, "600 K": 22.5, "1000 K": 24.0}, "isochoric_specific_heat_at_298_K_J_per_g_K": 0.419, "mean_on_site_force_constant_N_per_m": {"Ti": 270, "Ta": 337, "C": 258}, "rms_displacement_along_one_axis_at_298_K_Å": {"Ti": 0.05, "Ta": 0.046, "C": 0.056}, "rms_displacement_along_one_axis_at_0_K_Å": {"Ti": 0.036, "Ta": 0.025, "C": 0.05}, "rms_displacement_by_axis_at_298_K_Å": {"Ti": {"a": 0.051, "b": 0.05, "c": 0.05}, "Ta": {"a": 0.046, "b": 0.046, "c": 0.046}, "C": {"a": 0.056, "b": 0.056, "c": 0.056}}}, "structure": {"cell": {"a": 5.331, "b": 9.233, "c": 5.331, "beta": 109.47}, "sites": [["Ti", "2a", 0, 0, 0], ["Ti", "4g", 0, 0.3323, 0], ["Ti", "4h", 0, 0.1664, 0.5], ["Ta", "2d", 0, 0.5, 0.5], ["C", "4i", 0.2488, 0, 0.7506], ["C", "8j", 0.2489, 0.1673, 0.2487]], "relaxed_in": "r²SCAN", "starting_structure": "a calculated one from the Alexandria database"}, "ground_state": {"method": "r²SCAN", "program": "dft", "energy_above_hull_meV_per_atom": 0, "magnetic_order": "none"}, "notes_on_the_results": {"notes": ["The zone's boundary is listed only where a wave doubles the cell. The softest mode there has 77% of its kinetic energy on Ta and 20% on Ti, and moves the atoms mostly along b. Ta moves furthest."]}, "run_times": {"this_property": ["r²SCAN single point, 99 runs: from 11 s (12 atoms, 768 k-points) to 2.0 min (24 atoms, 384 k-points) on 16 vCPUs, summing to 1.8 h.", "phonopy, phonon spectrum and thermal properties from given force constants (12 atoms): 2 s on 4 vCPUs (AMD EPYC).", "phonopy, phonon density of states from given force constants (12 atoms): 2 s on 4 vCPUs (AMD EPYC).", "phonopy, phonon dispersion from given force constants (12 atoms): 1 s on 4 vCPUs (AMD EPYC).", "Together these used 29 vCPU-hours."]}}